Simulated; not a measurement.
{"formula": "MgCoRhSi", "space_group": "F-43m", "property": "band gap", "method": {"name": "HSE06, without phonons or spin–orbit coupling", "program": "dft", "known_error": "In our tests HSE06 closed several narrow gaps, of up to 0.3 eV, and an optical one of 0.75 eV. A zero can also be false where the real crystal has a lower symmetry."}, "notes": ["The remaining notes are on the crystal's structure and ground state.", "r²SCAN puts the magnetic metals Cr, Fe and Co too low in energy beside many of their compounds, so one that has been made can seem unstable, most of all where that element is among its competing phases.", "r²SCAN can give a metal moments that are too large, or that the real one lacks, and can choose the wrong order."], "values": {"band_gap_eV": 0.0}, "structure": {"cell": {"a": 5.839}, "sites": [["Mg", "4a", 0, 0, 0], ["Co", "4c", 0.25, 0.25, 0.25], ["Rh", "4d", 0.75, 0.75, 0.75], ["Si", "4b", 0.5, 0.5, 0.5]], "relaxed_in": "r²SCAN", "starting_structure": "a calculated one from the Open Quantum Materials Database"}, "ground_state": {"method": "r²SCAN", "program": "dft", "energy_above_hull_meV_per_atom": 73, "band_gap_eV": 0.0, "magnetic_order": "antiferromagnetic"}, "run_times": {"this_property": ["HSE06 single point with band energies (8 atoms, 245 k-points, bands at 9 k-points, spin-polarised): 40 s on 16 vCPUs (AMD EPYC).", "HSE06 single point (8 atoms, 245 k-points, spin-polarised): 18 s on 16 vCPUs (AMD EPYC).", "Together these used 15 vCPU-minutes."]}}